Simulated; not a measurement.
{"formula": "PbBrF", "space_group": "P4/nmm", "property": "refractive index and optical absorption", "method": {"name": "r²SCAN with spin–orbit coupling, by independent particles, with the shift that would give HSE06's gap without the coupling, and without excitons, local fields or phonons", "program": "dft", "known_error": "In our tests it missed 15 measured gaps of compounds of Tl, Pb or Bi by 0.4 eV on average, mostly too low, and eight refractive indices were 4% too high."}, "notes": ["Each transition is smeared by 0.1 eV, which limits how well an onset is placed.", "In our tests on five halides of Tl or Pb, HSE06's gap with the coupling was 0.4 to 1.0 eV narrower than the measured one.", "The remaining notes are on the crystal's structure and ground state.", "Without spin–orbit coupling, the gap in r²SCAN of a halide of Tl or Pb is typically about 10% too narrow.", "With spin–orbit coupling a gap in r²SCAN is usually too narrow, so it needn't be nearer the real one than the gap without."], "values": {"refractive_index_at_long_wavelengths": 2.24, "electronic_permittivity": 5.0, "refractive_index_at_589_nm": 2.35, "refractive_index_at_589_nm_by_polarisation": {"across c": 2.43, "along c": 2.18}, "birefringence_at_long_wavelengths": 0.203, "birefringence_at_589_nm": 0.247, "abbe_number": 15, "onset_of_direct_absorption_at_1_per_μm_eV": 3.98, "onset_above_band_gap_eV": 0.79, "onset_of_direct_absorption_at_10_per_μm_eV": 4.1, "direct_absorption_at_589_nm_per_μm": 0, "efficiency_of_an_ideal_solar_cell_0.5_μm_thick_by_direct_absorption_percent": 0.2}, "structure": {"origin_choice": 2, "cell": {"a": 4.177, "c": 7.746}, "sites": [["Pb", "2c", 0.25, 0.25, 0.1886], ["Br", "2c", 0.25, 0.25, 0.6535], ["F", "2a", 0.75, 0.25, 0]], "relaxed_in": "r²SCAN", "starting_structure": "a measured one from the Crystallography Open Database"}, "ground_state": {"method": "r²SCAN", "program": "dft", "energy_above_hull_meV_per_atom": 0, "magnetic_order": "none"}, "notes_on_the_results": {"notes": ["Every transition is moved up by 0.55 eV, which without the coupling would make the least direct gap 3.52 eV, as in HSE06. The coupling narrows r²SCAN's least direct gap by 0.33 eV, to 2.64 eV, which the shift makes 3.19 eV. It narrows r²SCAN's band gap by 0.33 eV, and the same change turns the 3.52 eV in HSE06 into 3.19 eV.", "Direct absorption that is under 1 per μm, but can still matter in a thick piece, begins at the least direct gap of 3.19 eV.", "The polarisations' onsets lie close together: their spread, from where one reaches 1 per μm to where all do, is 0.04 eV.", "Up to 10 eV, the mean ε₂, smoothed, has peaks of 8.2 at 4.8 eV and 7.4 at 7.3 eV.", "Sunlight (AM1.5G) offers 1.1 mA/cm² above the band gap of 3.19 eV, of which a film 500 nm thick on a mirror, with no reflection at its front, absorbs 0.1. With only the radiative loss of a perfect absorber with that gap, a film's efficiency would be 0.2%.", "Without the coupling, by the same functional and shift, absorption would reach 1 per μm at 4.52 eV, which is 1.00 eV above its band gap of 3.52 eV; the index at 589 nm would be 2.26; the Abbe number would be 20.0; a film's efficiency would be 0.0%."]}, "run_times": {"this_property": ["r²SCAN single point, 2 runs (6 atoms): 5 s (64 k-points) and 7 s (294 k-points) on 4 vCPUs (AMD EPYC).", "HSE06 single point with band energies (6 atoms, 64 k-points, bands at 3 k-points): 10 s on 16 vCPUs (AMD EPYC).", "r²SCAN+SOC single point with band energies (6 atoms, 64 k-points, with a search for the band edges over many further k-points): 5 s on 16 vCPUs (AMD EPYC).", "r²SCAN+SOC single point with independent-particle optics (6 atoms, 144 k-points, 18,000-point k-mesh for the optics, 52 empty bands): 20 min on 16 vCPUs (AMD EPYC).", "r²SCAN single point with independent-particle optics (6 atoms, 144 k-points, 18,000-point k-mesh for the optics, 26 empty bands): 84 s on 16 vCPUs (AMD EPYC).", "r²SCAN single point with independent-particle optics (6 atoms, 128 k-points, 26 empty bands): 38 s on 4 vCPUs (AMD EPYC).", "Together these used 5.8 vCPU-hours."]}}